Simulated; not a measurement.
{"formula": "C10H10N2O4", "space_group": "P2_1/c", "property": "refractive index and optical absorption", "method": {"name": "r²SCAN+rVV10 by independent particles, moved to HSE06's gap, without excitons, local fields, phonons or spin–orbit coupling", "program": "dft", "known_error": "In our tests on three crystals of molecules or rare-gas atoms the refractive index was 6 to 9% too high, partly because their relaxed cells are denser than the measured ones."}, "notes": ["Local fields, which are strong in a molecule or a molecular ion, would lower the index most along its bonds, and can halve the birefringence, though they hardly changed a carbonate's.", "The onsets rest on HSE06's gap, which is too narrow in such crystals, and leave out excitons, which lower a real edge and so take back much of that error, or reverse it. In our two tests, that gap lay 0.3 and 0.4 eV above the measured edge of absorption.", "The remaining notes are on the crystal's structure and ground state.", "In a crystal of molecules, the gap in r²SCAN+rVV10 was typically 35 to 45% narrower than by G₀W₀ in our tests."], "structure": {"cell": {"a": 10.344, "b": 4.352, "c": 12.341, "beta": 113.49}, "sites": [["C", "4e", 0.0604, 0.014, 0.4913], ["C", "4e", 0.0877, 0.6817, 0.902], ["C", "4e", 0.1687, 0.223, 0.5567], ["C", "4e", 0.256, 0.6895, 0.3251], ["C", "4e", 0.4079, 0.7379, 0.8535], ["H", "4e", 0.1874, 0.7471, 0.2344], ["H", "4e", 0.2388, 0.0497, 0.8425], ["H", "4e", 0.4214, 0.4973, 0.8357], ["H", "4e", 0.4445, 0.6224, 0.298], ["H", "4e", 0.474, 0.7121, 0.4456], ["O", "4e", 0.0056, 0.6255, 0.3431], ["O", "4e", 0.212, 0.6186, 0.9015], ["N", "4e", 0.2631, 0.1131, 0.102]], "relaxed_in": "r²SCAN+rVV10", "starting_structure": "a measured one from the Crystallography Open Database"}, "values": {"refractive_index_at_long_wavelengths": 1.69, "electronic_permittivity": 2.86, "refractive_index_at_589_nm": 1.74, "refractive_index_at_589_nm_by_polarisation": {"nearly perpendicular to the ab plane": 1.59, "along b": 1.66, "at 7° from a": 1.94}, "birefringence_at_long_wavelengths": 0.283, "birefringence_at_589_nm": 0.346, "abbe_number": 19, "onset_of_direct_absorption_at_1_per_μm_eV": 3.79, "onset_above_band_gap_eV": 0.37, "onset_of_direct_absorption_at_10_per_μm_eV": 4.13, "direct_absorption_at_589_nm_per_μm": 0, "efficiency_of_an_ideal_solar_cell_0.5_μm_thick_by_direct_absorption_percent": 0.5}, "ground_state": {"method": "r²SCAN+rVV10", "program": "dft", "energy_above_hull_meV_per_atom": 317, "magnetic_order": "none"}, "notes_on_the_results": {"notes": ["Every transition is moved up by 1.14 eV, which makes the least direct gap 3.42 eV, as in HSE06. That is also its band gap.", "The transition across r²SCAN+rVV10's least direct gap, at Γ, is forbidden or nearly so: its Kane energy 2|p|²/m is under 0.01 eV. The first transition at that point whose mean Kane energy is 1 eV or more lies 0.70 eV higher.", "Direct absorption that is under 1 per μm, but can still matter in a thick piece, begins at the least direct gap of 3.42 eV.", "Some polarisation reaches 1 per μm at 3.78 eV, and at 4.18 eV all of them do, a spread of 0.40 eV. The first polarisation lies at 15° from a and the last perpendicular to the ab plane, 76° apart.", "Up to 10 eV, the mean ε₂, smoothed by 0.1 eV, has 5 peaks, of which the lowest in energy and the most prominent are 3.6 at 4.4 eV, 0.84 at 6.8 eV, 2.7 at 7.5 eV and 3.0 at 7.8 eV.", "The remaining notes are on the crystal's structure and ground state.", "Its volume ends 7% smaller than in the measured structure from which it began. The calculation leaves out thermal and zero-point expansion.", "Another structure of this formula, a measured one (COD 2218458) in space group P2_12_12_1, made of separate C₅H₅O₂N molecules, lies 143 meV per atom below the crystal."]}, "run_times": {"this_property": ["HSE06 single point with band energies (52 atoms, 18 k-points, bands at 7 k-points): 26 s on 16 vCPUs (AMD EPYC).", "r²SCAN+rVV10 single point with independent-particle optics (52 atoms, 40 k-points, 20-point k-mesh for the optics, 209 bands, k·p interpolation between the k-points): 28 s on 16 vCPUs (AMD EPYC).", "r²SCAN+rVV10 single point with independent-particle optics (52 atoms, 40 k-points, 1 k-point for the optics, 68 empty bands): 21 s on 16 vCPUs (AMD EPYC).", "Together these used 20 vCPU-minutes."]}}